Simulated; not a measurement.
{"series": "Knocking atoms off bare GaAs(110), then modified (added Cl: 12 in the cell, or 8.9 per nm²), along the normal", "what_changes": "the kicked atoms", "about": "These values are gathered from the members' own records, and the series may have further members that aren't given here. A pair of members is compared in the methods that have both. The methods disagree on it if two put it in opposite orders, each by more than any stated margin, and it's otherwise too close to tell if one is within that margin. Signs are counted likewise. A percentage is null where the mean size is within the margin. Agreement between methods doesn't show that they're right.", "quantities": [{"quantity": "the least kick that takes it off, in eV", "methods_and_checks": ["Molecular dynamics in r²SCAN in VASP, on few k-points, with each threshold found to within 3%. Where surfaces are compared, each has one site, chosen for its few bonds to the host, and beside a foreign atom if any is. It needn't be the easiest site. A group's atoms all get the same velocity, and the threshold for a recoil of just one of them could be quite different. A sample was searched again in other functionals. Three thresholds in r²SCAN were checked against electron-beam damage. A threshold's largest part is the energy to free an atom, which was checked by 24 elements' cohesive energies, without zero-point or spin–orbit terms. In r²SCAN those are a mean of 0.36 eV (6%) off, and the differences between elements 0.51 eV (25%), of which 94% have the right sign. The three thresholds meet the marks that were set beforehand, and those differences miss theirs, of 20%. Neither check has a surface of this sort, so it's unchecked."], "members": [{"member": "AsCl from atom 61, with 2 bonds to As", "note": "It probably has to squeeze past another atom. Its own record lists doubts.", "r²SCAN": 6.54}, {"member": "GaCl₃ from atom 67, with 1 bond to Cl", "note": "Its own record lists doubts.", "r²SCAN": 0.665}]}, {"quantity": "the frozen removal energy, in eV", "methods_and_checks": ["In VASP, on few k-points. The energy to take the kicked atoms far away with every atom frozen, theirs and the slab's, as single points on the r²SCAN structure. The slab and the free atoms are each neutral, and each the lowest that a few starting spins led to. The other methods start from r²SCAN's electronic states, and only rVV10 has long-range dispersion. Nothing relaxes, so it's more than a desorption energy. It can't be measured."], "members": [{"member": "AsCl from atom 61, with 2 bonds to As", "note": "Its own record lists doubts.", "r²SCAN": 2.97, "r²SCAN+rVV10": 3.2, "PBEsol": 3.3, "RPBE": 2.48, "HSE06": 2.93}, {"member": "GaCl₃ from atom 67, with 1 bond to Cl", "note": "Its own record lists doubts.", "r²SCAN": 0.92, "r²SCAN+rVV10": 1.27, "PBEsol": 0.82, "RPBE": 0.29, "HSE06": 0.7}], "agreement": {"margin": 0.1, "all methods": {"on_each_member's_sign": {"agree": 2, "disagree": 0}, "on_each_pair's_order": {"agree": 1, "disagree": 0}}, "r²SCAN+rVV10 against r²SCAN": {"on_each_member's_sign": {"agree": 2, "disagree": 0}, "on_each_pair's_order": {"agree": 1, "disagree": 0}, "mean_difference": 0.29, "mean_absolute_difference_as_percent_of_the_mean_size": 14.9, "mean_absolute_difference_in_changes_between_members_as_percent_of_their_mean_size": 5.9}, "PBEsol against r²SCAN": {"on_each_member's_sign": {"agree": 2, "disagree": 0}, "on_each_pair's_order": {"agree": 1, "disagree": 0}, "mean_difference": 0.115, "mean_absolute_difference_as_percent_of_the_mean_size": 11.1, "mean_absolute_difference_in_changes_between_members_as_percent_of_their_mean_size": 21.0}, "RPBE against r²SCAN": {"on_each_member's_sign": {"agree": 2, "disagree": 0}, "on_each_pair's_order": {"agree": 1, "disagree": 0}, "mean_difference": -0.56, "mean_absolute_difference_as_percent_of_the_mean_size": 28.8, "mean_absolute_difference_in_changes_between_members_as_percent_of_their_mean_size": 6.8}, "HSE06 against r²SCAN": {"on_each_member's_sign": {"agree": 2, "disagree": 0}, "on_each_pair's_order": {"agree": 1, "disagree": 0}, "mean_difference": -0.13, "mean_absolute_difference_as_percent_of_the_mean_size": 6.7, "mean_absolute_difference_in_changes_between_members_as_percent_of_their_mean_size": 8.8}}}]}